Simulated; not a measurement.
{"formula": "Sr8Mg2Ga", "space_group": "C2/m", "property": "orbital make-up of the electronic states", "method": {"name": "r²SCAN, with Löwdin's projections of the states", "program": "our DFT code", "known_error": "In our tests on 61 crystals, our DFT code and VASP agreed within 0.05 eV on a centre and 1 point on a share nine times in ten, but another choice of orbitals often changes a share by 10 to 60% of itself, and typically moves a centre by 0.1 eV, or by 0.3 for an early metal's d and 0.7 for a metal's p."}, "notes": ["Our DFT code projects the states on free atoms' orbitals, made orthogonal by Löwdin's method, and our own script averages over energy, so counts and shares are approximate.", "A shell's centre is the mean energy of the middle 80% of its filled states, over all its element's atoms, and its marks are the means around their 10% and 90% points. Its count includes its share of the bonds, so a formally empty shell has one too.", "Energies are from the Fermi level, and states are counted down to −17 eV. A shell may have gaps between its marks, so its centre is a mean and needn't be a level. Weight in a distant band can pull a mark far out, and the centre too.", "Densities of states are of both spins, and are converged to about 5%, except beside narrow peaks and in dips. Those at the Fermi level are averaged over about 0.1 eV, so beside a steep edge they take in its tail.", "The rest of the states lies in shells that aren't named, such as most elements' outer s, or in no orbital, as between the atoms. Most metals' empty p shells aren't projected on, so their neighbours' counts and shares take in part of that weight.", "The empty d shell of Sr is projected on for the shares, and not for the counts.", "The d shell of Sr is wide enough to take in part of the neighbours' states, so its weight at the Fermi level can be too high."], "caution": "The crystal's structure or ground state is in some doubt; see the notes after the results.", "structure": {"cell": {"a": 21.188, "b": 5.987, "c": 7.976, "beta": 108.23}, "sites": [["Sr", "4i", 0.0917, 0, 0.4273], ["Sr", "4i", 0.1519, 0, 0.9637], ["Sr", "4i", 0.291, 0, 0.6972], ["Sr", "4i", 0.4774, 0, 0.2066], ["Mg", "4i", 0.319, 0, 0.2819], ["Ga", "2a", 0, 0, 0]], "relaxed_in": "r²SCAN", "starting_structure": "a calculated one from the Alexandria database"}, "values": {"filled_shells": {"Ga 4s": {"electrons_per_atom": 1.8, "centre_eV": -5.58, "lower_mark_eV": -6.0, "upper_mark_eV": -3.0}, "Ga 4p": {"electrons_per_atom": 3.6, "centre_eV": -0.96, "lower_mark_eV": -1.9, "upper_mark_eV": -0.3}}, "states_at_the_fermi_level_per_eV_per_atom": 0.68, "mean_states_per_eV_per_atom_in_ranges_from_the_fermi_level": {"−1.5 to 0 eV": 0.74, "−0.3 to 0 eV": 0.95, "0 to 0.3 eV": 0.63, "0 to 1.5 eV": 1.0}, "shares_at_the_fermi_level_percent": {"Sr 4d": 69, "Ga 4p": 7, "the rest": 24}, "states_at_the_fermi_level_per_eV_per_atom_of_its_element": {"Sr 4d": 0.65, "Ga 4s": 0.02, "Ga 4p": 0.49}}, "ground_state": {"method": "r²SCAN", "program": "our DFT code", "energy_above_hull_meV_per_atom": 47, "magnetic_order": "ferromagnetic"}, "notes_on_the_results": {"notes": ["Within 1.5 eV of the Fermi level the density of states, per eV and atom and averaged over about 0.1 eV, is highest (1.33) at +1.25 eV. Within 1.5 eV of the Fermi level it is lowest (0.42) at −1.45 eV.", "The remaining notes are on the crystal's structure and ground state.", "DFT often gives a metal weak moments that the real one lacks, so this one's may not be real."]}, "run_times": {"this_property": ["Our DFT code, r²SCAN single point with density of states, 6 runs (11 atoms, 1,296-point k-mesh for the density of states, spin-polarised): from 4.7 min (180 k-points) to 21 min (700 k-points) on 16 vCPUs (AMD EPYC), summing to 67 min.", "Our DFT code, r²SCAN single point with density of states, 2 runs (11 atoms, 700 k-points, 1,296-point k-mesh for the density of states, spin-polarised): 25 to 34 min each on 32 vCPUs (Intel Xeon).", "Together these used 49 vCPU-hours.", "Of these, the runs added for the analysis of the shells (methods run: r²SCAN) used 22 vCPU-hours.", "Of these, the runs added for the analysis of the Fermi level (methods run: r²SCAN) used 27 vCPU-hours.", "A calculation may also rest on runs that weren't added for it."]}}